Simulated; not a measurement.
{"formula": "Ga2AlSb3", "space_group": "I-4m2", "property": "electronic permittivity and Born charges", "method": {"name": "HSE06 perturbation theory, with the ions held, on the structure from r²SCAN+rVV10", "program": "dft", "known_error": "In our tests of HSE06 on 19 crystals without moments, the electronic permittivity was typically 2% from the measured one, and at worst 35% too low."}, "notes": ["The indices and the reflectance, at normal incidence, hold well below the gap and above the vibrations, and the polarisability is by Clausius and Mossotti's relation. A single permittivity is a mean over directions, and the single index and the reflectance follow from the mean electronic permittivity. The principal indices are listed lowest first, and the birefringence is their spread.", "Tensors have x along a and y in the plane of a and b, and a Born tensor is that of the atom at its site's listed position, with a row for each direction of the field. An element's sites are numbered in the structure's order.", "The structure's stability wasn't tested in HSE06.", "The values leave out spin–orbit coupling.", "The remaining notes are on the crystal's structure and ground state.", "Without spin–orbit coupling, a narrow gap in r²SCAN+rVV10 of a compound of Sb, Te, Hg or Tl can be too wide as well as too narrow.", "With spin–orbit coupling a gap in r²SCAN+rVV10 is usually too narrow, so it needn't be nearer the real one than the gap without."], "caution": "Some of these results are doubtful; see the notes after them.", "structure": {"cell": {"a": 4.329, "c": 18.37}, "sites": [["Ga", "4e", 0, 0, 0.3328], ["Al", "2a", 0, 0, 0], ["Sb", "2c", 0, 0.5, 0.25], ["Sb", "4f", 0, 0.5, 0.584]], "relaxed_in": "r²SCAN+rVV10", "starting_structure": "a guess, made by putting other elements into another crystal's structure, and relaxing or resizing it with learned potentials"}, "values": {"electronic_permittivity": 12.3, "refractive_index": 3.5, "principal_refractive_indices": [3.5, 3.505, 3.505], "birefringence": 0.005, "reflectance_below_the_gap": 0.309, "electronic_polarisability_Å3_per_formula_unit": 32.5, "electronic_permittivity_tensor": [[12.3, 0, 0], [0, 12.3, 0], [0, 0, 12.2]], "born_charges_e": [{"site": "Ga", "mean": 1.84, "tensor": [[1.83, 0, 0], [0, 1.89, 0], [0, 0, 1.8]]}, {"site": "Al", "mean": 1.71, "tensor": [[1.63, 0, 0], [0, 1.63, 0], [0, 0, 1.86]]}, {"site": "Sb1", "mean": -1.69, "tensor": [[-1.73, 0, 0], [0, -1.73, 0], [0, 0, -1.62]]}, {"site": "Sb2", "mean": -1.85, "tensor": [[-1.82, 0, 0], [0, -1.81, 0], [0, 0, -1.91]]}]}, "ground_state": {"method": "r²SCAN+rVV10", "program": "dft", "energy_above_hull_meV_per_atom": 3, "magnetic_order": "none"}, "notes_on_the_results": {"notes": ["Where the gap without exact exchange is narrow or closed, as it is here, HSE06's electronic permittivity can be far off."]}, "run_times": {"this_property": ["HSE06 single point (6 atoms, 75 k-points): 16 s on 16 vCPUs (AMD EPYC).", "HSE06 DFPT permittivity and Born charges with their ground state (6 atoms, 75 k-points, 1,344-point non-uniform k-mesh for the field's response in a reduced basis, 3×3×3 k-mesh for the exact exchange in that response): 15 min on 32 vCPUs (AMD EPYC).", "Together these used 8.2 vCPU-hours."]}}